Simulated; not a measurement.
{"formula": "ScPSe4", "space_group": "P-1", "property": "spin–orbit splittings at the band edges", "method": {"name": "r²SCAN with spin–orbit coupling", "program": "dft", "known_error": "In our tests on 11 semiconductors with no atom heavier than tellurium, r²SCAN's split-off energies were typically 5% under the measured ones (in Carrier and Wei, arXiv:cond-mat/0403409), while its gaps are usually too narrow, and its spin splittings have had only one test against measurement (Sakano et al., arXiv:1205.3005)."}, "notes": ["The bands, and so the gap, were made self-consistent with spin–orbit coupling, with no atom moved.", "The crystal has an inversion, which with time reversal keeps every level twofold, so no band's spins are split.", "Coordinates of k are in the reciprocal axes of the conventional cell.", "The remaining notes are on the crystal's structure and ground state.", "The gap in r²SCAN+rVV10 is typically 20 to 30% too narrow, by our tests."], "values": {"r²SCAN_gap_without_the_coupling_eV": 1.21, "r²SCAN_gap_with_the_coupling_eV": 1.2, "valence_top_at": "near k = (−0.32, 0.03, 0.1)", "conduction_bottom_at": "near k = (0.05, 0.02, 0.21)", "valence_spin_splitting_meV": 0, "valence_spin_splitting_coefficient_α_eV_Å": 0, "conduction_spin_splitting_meV": 0, "conduction_spin_splitting_coefficient_α_eV_Å": 0}, "structure": {"cell": {"a": 6.527, "b": 6.796, "c": 6.942, "alpha": 84.5, "beta": 88.75, "gamma": 80.76}, "sites": [["Sc", "2i", 0.2047, 0.1929, 0.0652], ["P", "2i", 0.3113, 0.7704, 0.8079], ["Se", "2i", 0.0732, 0.0416, 0.7411], ["Se", "2i", 0.1122, 0.54, 0.7774], ["Se", "2i", 0.4127, 0.2597, 0.3739], ["Se", "2i", 0.4082, 0.7809, 0.1107]], "relaxed_in": "r²SCAN+rVV10", "starting_structure": "a calculated one from the Alexandria database"}, "ground_state": {"method": "r²SCAN+rVV10", "program": "dft", "energy_above_hull_meV_per_atom": 0, "magnetic_order": "none"}, "notes_on_the_results": {"notes": ["Without the coupling, neither edge is a threefold level that lies clear of the other bands, so no split-off energy is given."]}, "run_times": {"this_property": ["r²SCAN single point (12 atoms, 36 k-points): 10 s on 4 vCPUs (AMD EPYC).", "r²SCAN single point (12 atoms, 144 k-points): 12 s on 16 vCPUs (AMD EPYC).", "r²SCAN single point with band energies (12 atoms, 36 k-points, bands at 125 k-points): 16 s on 16 vCPUs (AMD EPYC).", "r²SCAN single point with band energies, 2 runs (12 atoms, 36 k-points): 13 s (bands at 30 k-points) and 27 s (bands at 31 k-points) on 4 vCPUs (AMD EPYC).", "r²SCAN+SOC single point with band energies (12 atoms, 36 k-points, with a search for the band edges over many further k-points): 19 s on 16 vCPUs (AMD EPYC).", "Together these used 16 vCPU-minutes."]}}